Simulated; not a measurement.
{"formula": "Zr2Sb", "space_group": "Pnma", "property": "Mössbauer parameters", "of": {"nucleus": "121Sb"}, "method": {"name": "r²SCAN", "program": "dft", "known_error": "In our tests its isomer shifts missed 16 measured ones by 0.5 mm/s on average, and its quadrupole couplings missed 83 measured ones of various elements, three of them Sb's, by 10% in the median."}, "notes": ["The parameters are for atoms at rest. Velocities are for the γ ray of 37.13 keV. The coupling is eQVzz, for the ground level's tabulated quadrupole moment Q of −543 mb (Stone, IAEA, INDC(NDS)-0833, 2021).", "The isomer shift is against InSb, from the density at the nucleus by a straight line that is fitted to the measured shifts of 16 sites. In our tests that line put InSb itself at +0.47 mm/s, and not at zero. How well it ranks similar crystals hasn't been tested.", "Spin–orbit coupling is left out, which can move the gradients at and beside Sb. In our tests it moved some heavy elements' by next to nothing, and Bi's in Bi₂Se₃ by over half."], "caution": "The crystal's structure or ground state is in some doubt; see the notes after the results.", "structure": {"cell": {"a": 7.466, "b": 3.921, "c": 9.325}, "sites": [["Zr", "4c", 0.0565, 0.25, 0.1711], ["Zr", "4c", 0.1319, 0.25, 0.5641], ["Sb", "4c", 0.2393, 0.25, 0.8637]], "relaxed_in": "r²SCAN", "starting_structure": "a calculated one from the Alexandria database"}, "values": {"sites": {"Sb": {"isomer_shift_mm_per_s": 2.25, "quadrupole_coupling_mm_per_s": -3.57, "Vzz_1e21_V_per_m2": 8.15, "asymmetry": 0.35, "Vzz_axis": "at 80° to its shortest bond (to Zr)"}}}, "ground_state": {"method": "r²SCAN", "program": "dft", "energy_above_hull_meV_per_atom": 6, "magnetic_order": "none"}, "notes_on_the_results": {"notes": ["By Löwdin's projections, Sb's valence shell holds 1.46 s and 3.74 p electrons, of which the p orbital along the axis of Vzz holds 1.24 electrons, and the two across it 1.25 each on average. These counts move charge from anions to cations, so they compare only between sites with like neighbours, and to about 0.03 electron. In our tests an imbalance of under 0.2 electron followed the gradient poorly. In a few test crystals an s electron was worth about −19 mm/s of shift, and a p electron +1.", "The remaining notes are on the crystal's structure and ground state.", "The crystal lies 6 meV per atom above another structure of this formula, one from the Materials Project in space group I4/mmm."]}, "run_times": {"this_property": ["r²SCAN single point with electric field gradients, 2 runs (12 atoms): 7 s (320 k-points) and 13 s (660 k-points) on 16 vCPUs (AMD EPYC).", "r²SCAN single point (12 atoms, 320 k-points): 26 s on 16 vCPUs (Intel Xeon).", "Together these used 12 vCPU-minutes."]}}